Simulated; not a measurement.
{"formula": "Sm(HCO2)3", "space_group": "R3m", "property": "infrared spectrum", "method": {"name": "r²SCAN, from the harmonic vibrations at Γ and the Born charges", "program": "our DFT code", "known_error": "In our tests of r²SCAN on 200 measured infrared and Raman lines of 41 crystals, half of the frequencies were within 1.6% and nine in ten within 7%, soft ones worst, but no intensity was compared with a measurement; none of those tests used our PAW files with 4f in the core."}, "notes": ["By symmetry, the optical modes are 8A1 + 12E, seen in both Raman and infrared spectra; and 4A2, seen in neither.", "Only a few kinds of bond are examined in naming a mode's motion, so it may also stretch others.", "The lines are at their harmonic, transverse frequencies. Stability away from Γ wasn't calculated. Intensities are areas, averaged over directions and for a mole of the formula as it's written. A relative one has the largest as 100, and is null where symmetry forbids the line. Brackets give the direction of the field that is absorbed. Only the main shares of the kinetic energy are given.", "Harmonic stretches of bonds to H lie several per cent above the real ones.", "The remaining notes are on the crystal's structure and ground state.", "Sm is calculated as trivalent, with its 4f electrons held in the core, so their moment and levels are left out. Its PAW file is pslibrary's, regenerated with an added f projector that was set by agreement with VASP.", "Sm's empty 4f level may really lie below the conduction band, and narrow the gap.", "The gap in r²SCAN is usually too narrow, unless a real 4f level lies inside it."], "structure": {"cell": {"a": 10.493, "c": 4.029}, "sites": [["Sm", "3a", 0, 0, 0], ["H", "9b", 0.1614, 0.8386, 0.469], ["C", "9b", 0.18, 0.82, 0.2101], ["O", "9b", 0.1329, 0.8671, 0.9834], ["O", "9b", 0.2489, 0.7511, 0.162]], "relaxed_in": "r²SCAN", "starting_structure": "a measured one from the Crystallography Open Database"}, "values": {"infrared_active_lines": 20, "strongest_line_cm-1": 1599, "its_intensity_km_per_mol": 4015, "total_intensity_km_per_mol": 7196, "highest_polar_longitudinal_frequency_cm-1": 3052, "lines": [{"frequency_cm-1": 133, "symmetry": "A2", "relative_intensity": null, "raman_active": false, "kinetic_energy": "O 91%", "motion": "turns HCO₂ groups"}, {"frequency_cm-1": 137, "symmetry": "E (⊥ c)", "relative_intensity": 1, "raman_active": true, "kinetic_energy": "O 59%, C 22%, Sm 15%", "motion": "shifts HCO₂ groups"}, {"frequency_cm-1": 166, "symmetry": "A1 (∥ c)", "relative_intensity": 4, "raman_active": true, "kinetic_energy": "Sm 46%, O 37%, C 15%", "motion": "stretches Sm–O"}, {"frequency_cm-1": 170, "symmetry": "E (⊥ c)", "relative_intensity": 0, "raman_active": true, "kinetic_energy": "O 40%, C 33%, H 23%", "motion": "turns HCO₂ groups"}, {"frequency_cm-1": 198, "symmetry": "E (⊥ c)", "relative_intensity": 0, "raman_active": true, "kinetic_energy": "O 71%, C 22%", "motion": "shifts HCO₂ groups"}, {"frequency_cm-1": 225, "symmetry": "A2", "relative_intensity": null, "raman_active": false, "kinetic_energy": "O 70%, C 26%", "motion": "shifts HCO₂ groups"}, {"frequency_cm-1": 233, "symmetry": "E (⊥ c)", "relative_intensity": 21, "raman_active": true, "kinetic_energy": "O 52%, Sm 24%, C 16%", "motion": "stretches Sm–O"}, {"frequency_cm-1": 262, "symmetry": "E (⊥ c)", "relative_intensity": 0, "raman_active": true, "kinetic_energy": "O 85%", "motion": "turns HCO₂ groups"}, {"frequency_cm-1": 267, "symmetry": "A1 (∥ c)", "relative_intensity": 0, "raman_active": true, "kinetic_energy": "O 85%", "motion": "shifts HCO₂ groups"}, {"frequency_cm-1": 284, "symmetry": "A2", "relative_intensity": null, "raman_active": false, "kinetic_energy": "H 35%, O 34%, C 31%", "motion": "turns HCO₂ groups"}, {"frequency_cm-1": 298, "symmetry": "A1 (∥ c)", "relative_intensity": 0, "raman_active": true, "kinetic_energy": "O 76%, C 16%", "motion": "turns HCO₂ groups"}, {"frequency_cm-1": 305, "symmetry": "E (⊥ c)", "relative_intensity": 0, "raman_active": true, "kinetic_energy": "O 88%", "motion": "turns HCO₂ groups"}, {"frequency_cm-1": 784, "symmetry": "E (⊥ c)", "relative_intensity": 0, "raman_active": true, "kinetic_energy": "O 75%, C 23%", "motion": "bends HCO₂ groups"}, {"frequency_cm-1": 785, "symmetry": "A1 (∥ c)", "relative_intensity": 5, "raman_active": true, "kinetic_energy": "O 73%, C 25%", "motion": "bends HCO₂ groups"}, {"frequency_cm-1": 1096, "symmetry": "A2", "relative_intensity": null, "raman_active": false, "kinetic_energy": "H 60%, C 35%", "motion": "bends HCO₂ groups"}, {"frequency_cm-1": 1107, "symmetry": "E (⊥ c)", "relative_intensity": 0, "raman_active": true, "kinetic_energy": "H 60%, C 35%", "motion": "bends HCO₂ groups"}, {"frequency_cm-1": 1381, "symmetry": "E (⊥ c)", "relative_intensity": 3, "raman_active": true, "kinetic_energy": "O 55%, C 41%", "motion": "stretches C–O symmetrically"}, {"frequency_cm-1": 1386, "symmetry": "A1 (∥ c)", "relative_intensity": 10, "raman_active": true, "kinetic_energy": "O 57%, C 39%", "motion": "stretches C–O symmetrically"}, {"frequency_cm-1": 1432, "symmetry": "A1 (∥ c)", "relative_intensity": 4, "raman_active": true, "kinetic_energy": "H 68%, O 22%", "motion": "bends HCO₂ groups"}, {"frequency_cm-1": 1454, "symmetry": "E (⊥ c)", "relative_intensity": 19, "raman_active": true, "kinetic_energy": "H 81%, O 15%", "motion": "bends HCO₂ groups"}, {"frequency_cm-1": 1598, "symmetry": "A1 (∥ c)", "relative_intensity": 8, "raman_active": true, "kinetic_energy": "C 59%, H 25%, O 16%", "motion": "stretches C–O antisymmetrically"}, {"frequency_cm-1": 1599, "symmetry": "E (⊥ c)", "relative_intensity": 100, "raman_active": true, "kinetic_energy": "C 67%, O 20%", "motion": "stretches C–O antisymmetrically"}, {"frequency_cm-1": 3050, "symmetry": "A1 (∥ c)", "relative_intensity": 0, "raman_active": true, "kinetic_energy": "H 92%", "motion": "stretches C–H"}, {"frequency_cm-1": 3052, "symmetry": "E (⊥ c)", "relative_intensity": 0, "raman_active": true, "kinetic_energy": "H 92%", "motion": "stretches C–H"}]}, "ground_state": {"method": "r²SCAN", "program": "our DFT code", "energy_above_hull_meV_per_atom": 125, "magnetic_order_without_4f_moments": "none"}, "notes_on_the_results": {"notes": ["The Born charges, as means over directions and each element's atoms, are 4.14 for Sm, 0.13 for H, 1.57 for C and −1.54 for O. A line's dipole needn't follow from the mean Born charges, since their principal values run from 0.34 to 3.41 for C and from −2.85 to −0.61 for O."]}, "run_times": {"this_property": ["Our DFT code, r²SCAN DFPT Γ-point phonons, permittivity and Born charges with their ground state (13 atoms, 112 k-points): 3.4 min on 16 vCPUs (Intel Xeon)."]}}